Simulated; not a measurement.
{"formula": "NaGaSeS", "space_group": "Cc", "property": "spin–orbit splittings at the band edges", "method": {"name": "r²SCAN with spin–orbit coupling", "program": "dft", "known_error": "In our tests on 11 semiconductors with no atom heavier than tellurium, r²SCAN's split-off energies were typically 5% under the measured ones (in Carrier and Wei, arXiv:cond-mat/0403409), while its gaps are usually too narrow, and its spin splittings have had only one test against measurement (Sakano et al., arXiv:1205.3005)."}, "notes": ["The bands, and so the gap, were made self-consistent with spin–orbit coupling, with no atom moved.", "The remaining notes are on the crystal's structure and ground state.", "The gap in r²SCAN+rVV10 is typically 20 to 30% too narrow, by our tests."], "caution": "The crystal's structure or ground state is in some doubt; see the notes after the results.", "structure": {"cell": {"a": 8.824, "b": 9.559, "c": 6.17, "beta": 133.45}, "sites": [["Na", "4a", 0, 0.1319, 0], ["Ga", "4a", -0.0178, 0.3811, 0.4254], ["Se", "4a", 0.1208, 0.155, 0.6568], ["S", "4a", 0.0728, 0.4094, 0.161]], "relaxed_in": "r²SCAN+rVV10", "starting_structure": "a calculated one, made by putting other elements into a structure from the Materials Project or the Crystallography Open Database and relaxing it with the learned potential PET-OMat"}, "values": {"r²SCAN_gap_without_the_coupling_eV": 2.83, "r²SCAN_gap_with_the_coupling_eV": 2.81, "valence_top_at": "Γ", "conduction_bottom_at": "Γ", "valence_spin_splitting_meV": 8, "valence_spin_splitting_coefficient_α_eV_Å": 0.15, "conduction_spin_splitting_meV": 0, "conduction_spin_splitting_coefficient_α_eV_Å": 0.09}, "ground_state": {"method": "r²SCAN+rVV10", "program": "dft", "energy_above_hull_meV_per_atom": 5, "magnetic_order": "none"}, "notes_on_the_results": {"notes": ["Without the coupling, neither edge is a threefold level that lies clear of the other bands, so no split-off energy is given.", "Spins at the valence edge: the band's two branches lie 7.9 meV apart. The edge lies 0.027 Å⁻¹ from Γ, where time reversal makes them meet, and under 1 meV higher than the band there. Near Γ they part by 2αk, with a linear coefficient α of 0.15 eV Å roughly across [1 0 −3] and next to nothing along it. The spins mix Rashba's pattern with Dresselhaus's. Their component along any one axis makes up at most 52% of their squared length, with each direction of k weighted by its splitting squared. Rashba's pattern makes up 28% of the spins' squared length, with the same weights.", "Spins at the conduction edge: the band's two branches lie within 1 meV of each other. Near Γ they part by 2αk, with a linear coefficient α of 0.09 eV Å roughly along [1 0 3], 0.07 along [0 1 0], and next to nothing at right angles to both. The spins circle round the point at right angles to k, in Rashba's pattern. Their component along any one axis makes up at most 60% of their squared length, with each direction of k weighted by its splitting squared. Rashba's pattern makes up 98% of the spins' squared length, with the same weights.", "The remaining notes are on the crystal's structure and ground state.", "The crystal's relaxation moved far from the starting structure."]}, "run_times": {"this_property": ["r²SCAN single point, 2 runs (8 atoms): 9 s (48 k-points) and 24 s (192 k-points) on 4 vCPUs (Intel Xeon).", "r²SCAN single point with band energies, 2 runs (8 atoms, 48 k-points): 11 s (bands at 5 k-points) and 33 s (bands at 128 k-points) on 4 vCPUs (Intel Xeon).", "r²SCAN+SOC single point with band energies (8 atoms, 48 k-points, with a search for the band edges over many further k-points): 28 s on 16 vCPUs (Intel Xeon).", "Together these used 13 vCPU-minutes."]}}